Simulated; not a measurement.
{"formula": "AgBS2", "space_group": "I-42d", "property": "Seebeck coefficient against doping and temperature", "of": {"carriers": "holes"}, "method": {"name": "Boltzmann equation at a constant relaxation time, on HSE06's bands with spin–orbit coupling, as our own script fitted them to its levels and r²SCAN's", "program": "The DFT code and BoltzTraP2 26.3.1", "known_error": "In our only tests with gaps over 1 eV in r²SCAN, on three oxides and TiCoSb, whose gaps reach 2.2 eV, it fell short of all 14 measured coefficients, typically by a third."}, "notes": ["BoltzTraP2 interpolated the bands from 268 k-points that symmetry leaves distinct, and misses further points near the edges by about 1 meV.", "Each mass is that of one parabolic band with as many holes and the same conductivity or Seebeck coefficient.", "The values without an axis are for grains of all orientations side by side.", "While one sign of carrier conducts, the coefficient depends on how the relaxation time changes with energy, and not on its length. The second set of values has scattering in proportion to the density of states, which in doped crystals missed measurements by more, nearly always falling short, and sometimes had the wrong sign.", "Doping only moves the Fermi level in the static crystal's bands, which is crude at 10²¹ per cm³. Phonon drag and polarons are left out, and whether the crystal can be so doped or so heated isn't calculated.", "The remaining notes are on the crystal's structure and ground state.", "r²SCAN puts Cu's and Ag's filled d levels too high, so such a compound's gap is typically 0.6 to 1.1 eV too narrow, and can close."], "caution": "Some of these results are doubtful; see the notes after them.", "structure": {"cell": {"a": 5.499, "c": 8.539}, "sites": [["Ag", "4a", 0, 0, 0], ["B", "4b", 0, 0, 0.5], ["S", "8d", 0.3397, 0.25, 0.125]], "relaxed_in": "r²SCAN", "starting_structure": "a calculated one from the Alexandria database"}, "values": {"net_doping_per_cm3": [1e+18, 1e+19, 1e+20, 1e+21], "seebeck_coefficient_microvolt_per_K": {"300 K": [659, 462, 270, 109], "600 K": [763, 565, 369, 186], "900 K": [817, 619, 421, 229]}, "seebeck_coefficient_with_scattering_by_density_of_states_microvolt_per_K": {"300 K": [566, 369, 188, 62], "600 K": [689, 491, 297, 130], "900 K": [758, 560, 363, 181]}, "seebeck_coefficient_by_axis_microvolt_per_K": {"a": {"300 K": [662, 465, 273, 114], "600 K": [767, 569, 372, 188], "900 K": [820, 621, 424, 231]}, "c": {"300 K": [648, 450, 257, 88], "600 K": [747, 549, 352, 172], "900 K": [804, 606, 408, 219]}}, "conductivity_over_relaxation_time_1e18_per_ohm_m_s": {"300 K": [0.028, 0.28, 2.8, 23], "600 K": [0.023, 0.23, 2.3, 21], "900 K": [0.02, 0.2, 2.0, 19]}, "conductivity_over_relaxation_time_by_axis_1e18_per_ohm_m_s": {"a": {"300 K": [0.034, 0.34, 3.3, 28], "600 K": [0.028, 0.28, 2.8, 26], "900 K": [0.025, 0.25, 2.5, 24]}, "c": {"300 K": [0.018, 0.18, 1.8, 13], "600 K": [0.013, 0.13, 1.3, 11], "900 K": [0.011, 0.11, 1.1, 9.8]}}, "fermi_level_below_the_valence_band_top_eV": {"300 K": [-0.12, -0.06, 0.0, 0.09], "600 K": [-0.32, -0.2, -0.08, 0.06], "900 K": [-0.54, -0.36, -0.18, 0.01]}, "conductivity_mass_in_electron_masses": {"300 K": [0.99, 0.99, 1.0, 1.2], "600 K": [1.2, 1.2, 1.2, 1.3], "900 K": [1.4, 1.4, 1.4, 1.5]}, "seebeck_mass_in_electron_masses": {"300 K": [3.6, 3.6, 3.7, 4.0], "600 K": [4.0, 4.1, 4.1, 4.2], "900 K": [4.1, 4.1, 4.1, 4.1]}, "highest_power_factor_over_relaxation_time_1e10_W_per_m_K2_s": {"300 K": 29, "600 K": 72, "900 K": 100}, "doping_at_that_power_factor_per_cm3": {"300 K": 5e+20, "600 K": 1e+21, "900 K": 1e+21}, "seebeck_coefficient_at_that_power_factor_microvolt_per_K": {"300 K": 146, "600 K": 186, "900 K": 229}, "gap_of_these_bands_eV": 2.99}, "ground_state": {"method": "r²SCAN", "program": "dft", "energy_above_hull_meV_per_atom": 44, "magnetic_order": "none"}, "notes_on_the_results": {"notes": ["The bands are r²SCAN's, corrected by a fit to HSE06's own levels at 42 k-points. Near the edges the fit misses a point that is left out of it by about 2 meV, on average.", "The bands have a gap of 2.99 eV, against a gap of 2.33 eV in r²SCAN with spin–orbit coupling.", "Within 0.3 eV of their top, the valence bands have maxima at a point near k = (0.65, 0, 0.01) (4 valleys), at a point near k = (0.44, 0, 0.42) (8 valleys, in one spin–orbit branch, 0.02 eV lower), at Γ (one valley, 0.14 eV lower), at a point near k = (0.43, 0, 0.64) (8 valleys, in one spin–orbit branch, 0.15 eV lower) and further off at other points. Here k is in the reciprocal axes of the conventional cell. Valleys with a barrier of under 15 meV between them count as one. Where the coupling parts the spins, a valley that is named for a point may lie beside it.", "The highest power factor is sought among the dopings of 10¹⁷ to 10²¹ per cm³ that give the coefficient the carriers' own sign, and leave the Fermi level within 0.5 eV of the gap. At 600 and 900 K it is still rising at one of those limits.", "The remaining notes are on the crystal's structure and ground state.", "The crystal lies 44 meV per atom above another structure of this formula, one built by analogy with a form of NaBS₂, in space group R3c."]}, "run_times": {"this_property": ["r²SCAN+SOC single point with band energies, 3 runs (8 atoms, 75 k-points): from 9 s (bands at 40 k-points) to 21 s (bands at 171 k-points) on 16 vCPUs (AMD EPYC), summing to 43 s.", "r²SCAN+SOC single point with band energies, 3 runs (8 atoms, 75 k-points): from 14 s (bands at 12 k-points) to 16 s (bands at 15 k-points) on 4 vCPUs (AMD EPYC), summing to 44 s.", "Gaussian-process model of a hybrid's correction to the bands, 3 runs: 1 to 2 s each on 4 vCPUs (AMD EPYC), summing to 4 s.", "HSE06+SOC single point with band energies, 2 runs (8 atoms, 75 k-points, light settings): 65 s (bands at 12 k-points) and 79 s (bands at 18 k-points) on 16 vCPUs (AMD EPYC).", "BoltzTraP2, band interpolation and Boltzmann transport (8 atoms, 12 bands, 268 irreducible k-points): 8 s on 4 vCPUs (AMD EPYC).", "BoltzTraP2, band interpolation and search for valleys (8 atoms, 12 bands, 268 irreducible k-points): 4 s on 4 vCPUs (AMD EPYC).", "Together these used 54 vCPU-minutes."]}}